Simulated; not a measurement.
{"formula": "LaMgAuGe2", "space_group": "I-4m2", "property": "plasma frequency and Fermi velocity", "method": {"name": "r²SCAN", "program": "The DFT code and BoltzTraP2 26.3.1", "known_error": "In our tests on 28 metals, its plasma frequencies missed the measured ones by 13% in the median and were mostly too high, most of all in the magnets Fe and FeSn, at 1.7 and 2.6 times the measured."}, "notes": ["BoltzTraP2 interpolated the bands from 3053 irreducible k-points. The sums over the Fermi surface are at 300 K, without spin–orbit coupling. The plasma frequency is Drude's, unscreened. All electrons are taken to have one mean free path λ, which isn't calculated. Correlations that make electrons heavier are left out."], "values": {"plasma_frequency_eV": 3.55, "rms_fermi_velocity_1e5_m_per_s": 4.29, "resistivity_times_mean_free_path_1e-16_ohm_m2": 19.0, "lowest_plasma_frequency_eV": 3.07, "highest_plasma_frequency_eV": 4.34, "resistivity_times_mean_free_path_along_best_axis_1e-16_ohm_m2": 11.9, "resistivity_times_mean_free_path_along_worst_axis_1e-16_ohm_m2": 27.0}, "structure": {"cell": {"a": 4.327, "c": 11.309}, "sites": [["La", "2a", 0, 0, 0], ["Mg", "2c", 0, 0.5, 0.25], ["Au", "2d", 0, 0.5, 0.75], ["Ge", "4e", 0, 0, 0.3899]], "relaxed_in": "r²SCAN", "starting_structure": "a calculated one from the Open Quantum Materials Database"}, "ground_state": {"method": "r²SCAN", "program": "dft", "energy_above_hull_meV_per_atom": 20, "magnetic_order": "none"}, "notes_on_the_results": {"notes": ["The plasma frequency is 3.07 eV in the ab plane and 4.34 along c, with a root mean square of 3.55. On their own k-mesh, these sums have 0.55 states per eV and atom at the Fermi level.", "The resistivity times λ is 27.0 × 10⁻¹⁶ Ω m² in the ab plane and 11.9 along c, with a harmonic mean of 19.0."]}, "run_times": {"this_property": ["r²SCAN single point with band energies, 6 runs (5 atoms, 400 k-points): from 15 s (bands at 87 k-points) to 34 s (bands at 320 k-points) on 4 vCPUs (AMD EPYC), summing to 2.7 min.", "r²SCAN single point with band energies, 4 runs (5 atoms, 400 k-points): from 12 s (bands at 444 k-points) to 18 s (bands at 1,183 k-points) on 16 vCPUs (AMD EPYC), summing to 64 s.", "BoltzTraP2, band interpolation and Boltzmann transport, 5 runs (5 atoms, 2 bands): from 6 s (87 irreducible k-points) to 91 s (3,053 irreducible k-points) on 4 vCPUs (AMD EPYC), summing to 2.1 min.", "Together these used 36 vCPU-minutes."]}}